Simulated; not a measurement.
{"formula": "C7H7BrO", "space_group": "P2_1", "property": "relaxed structure and formation energy", "method": {"name": "r²SCAN+rVV10", "program": "dft", "known_error": "On molecular and organic crystals with hydrogen in our tests, none with a Hubbard U, it put 14 formation energies 0.1 eV per atom below their measured enthalpies, and made volumes 5% too small, on average. Its competing phases and elements may have used any of our builds. Put on one zero, their energies agreed within 0.13 meV per atom in nine of ten, but about one magnetic run in fifty ended in another state."}, "notes": ["The hull is built from a list of measured and predicted phases of these elements, in the same method. Most of those were relaxed by a learned potential and then loosely by DFT, which in a few left the potential's cell as it was.", "The formation energy leaves out zero-point energy, which matters with so much hydrogen.", "The cohesive energy is relative to free atoms, and not to free molecules.", "An organic compound can lie far above the hull and still keep, since its bonds change only over high barriers.", "The groups are judged by their atoms' distances, and leave out bonds to metals.", "A label such as C1 counts that element's sites, in the structure's order.", "The formation energy is relative to graphite, H₂ molecules, O₂ molecules and solid Br₂.", "Our list of phases has no other structure of this formula, so none was compared.", "In a crystal of molecules, the gap in r²SCAN+rVV10 was typically 35 to 45% narrower than by G₀W₀ in our tests."], "structure": {"cell": {"a": 5.969, "b": 4.731, "c": 12.087, "beta": 101}, "sites": [["C", "2a", 0.0145, 0, 0.1565], ["C", "2a", 0.0384, 0.7115, 0.6346], ["C", "2a", 0.1453, 0.2913, 0.3177], ["C", "2a", 0.1702, 0.4122, 0.7966], ["C", "2a", 0.1733, 0.1907, 0.2133], ["C", "2a", 0.1957, 0.5221, 0.6928], ["C", "2a", 0.3388, 0.1975, 0.854], ["H", "2a", 0.0349, 0.9202, 0.0748], ["H", "2a", 0.0602, 0.796, 0.554], ["H", "2a", 0.268, -0.0152, 0.8377], ["H", "2a", 0.3164, 0.257, 0.1764], ["H", "2a", 0.3413, 0.4607, 0.6566], ["H", "2a", 0.4943, 0.2091, 0.8184], ["H", "2a", 0.4655, 0.4137, 0.9895], ["O", "2a", 0.3917, 0.2276, 0.9736], ["Br", "2a", 0.3614, 0.5459, 0.4]], "relaxed_in": "r²SCAN+rVV10", "before_relaxation": {"source": "a measured one from the Crystallography Open Database", "space_group": "P2_1", "cell": {"a": 6.061, "b": 4.957, "c": 12.16, "beta": 102.52}, "sites": [["C", "2a", 0.0229, 0, 0.1568], ["C", "2a", 0.0283, 0.7008, 0.6367], ["C", "2a", 0.1499, 0.2887, 0.3173], ["C", "2a", 0.1553, 0.4121, 0.7971], ["C", "2a", 0.1755, 0.1883, 0.214], ["C", "2a", 0.1809, 0.5125, 0.6939], ["C", "2a", 0.3192, 0.2029, 0.8548], ["H", "2a", 0.04, 0.9328, 0.0878], ["H", "2a", 0.0455, 0.768, 0.5676], ["H", "2a", 0.2409, 0.0325, 0.8539], ["H", "2a", 0.2947, 0.2471, 0.1833], ["H", "2a", 0.3002, 0.4536, 0.6631], ["H", "2a", 0.4369, 0.1802, 0.8128], ["H", "2a", 0.46, 0.3959, 0.985], ["O", "2a", 0.4172, 0.2679, 0.9639], ["Br", "2a", 0.3553, 0.5363, 0.3985]]}}, "values": {"formation_energy_eV_per_atom": -0.146, "energy_above_hull_meV_per_atom": 193, "cohesive_energy_eV_per_atom": 4.81, "band_gap_eV": 3.73, "gap_is_direct": false, "least_direct_gap_eV": 4.1, "density_g_per_cm3": 1.85, "volume_Å3_per_atom": 10.47, "magnetic_order": "none", "covalent_groups_of_non_metals_per_formula_unit": {"C7H7BrO": 1}, "dimensions_of_bonding": 0, "is_polar": true, "nearest_neighbours_Å": {"H–O": 0.99, "C–H": 1.08, "C–C": 1.39, "C–Br": 1.9}, "neighbours": {"C1, C2, C5 and C6": "1 H at 1.08 to 1.09 Å and 2 C at 1.39 to 1.40 Å (C–C–C 119 to 121°)", "C3": "2 C at 1.39 Å (122° apart) and 1 Br at 1.90 Å", "C4": "3 C (1 at 1.39, 1 at 1.40 and 1 at 1.50 Å)", "C7": "2 H at 1.09 and 1.10 Å (108° apart), 1 O at 1.43 Å and 1 C at 1.50 Å (O–C–C 114°)", "H1, H2, H3, H4, H5 and H6": "1 C at 1.08 to 1.10 Å", "H7": "1 O at 0.99 Å, facing 1 O at 1.73 Å (O–H···O 176°)", "O": "1 H at 0.99 Å and 1 C at 1.43 Å", "Br": "1 C at 1.90 Å"}, "lowest_mixture_of_other_formulas": [{"formula": "C", "share_of_atoms": 0.375}, {"formula": "CH4", "space_group": "I-43m", "share_of_atoms": 0.312, "formation_energy_eV_per_atom": -0.258, "structure_is_from": "the Materials Project"}, {"formula": "(H3O)Br", "space_group": "R3m", "share_of_atoms": 0.312, "formation_energy_eV_per_atom": -0.827, "structure_is_from": "the Materials Project"}], "energy_above_that_mixture_meV_per_atom": 193}, "measured": ["Measured at 295 K: a = 6.061 Å, b = 4.957 Å, c = 12.160 Å and β = 102.52° (Romasanta et al., CrystEngComm, 2017; COD 7227260). The relaxed volume is 6.0% smaller. In the measured cell, the relaxed fractional coordinates put every atom but H within 0.29 Å of its measured place, and every H within 0.38 Å. A measured place of H is often rough, above all where it was found with X-rays, which hardly see H and put it too near the atom that it is bonded to.", "Measured: volume 11.15 Å³/atom (295 K, diffraction)."], "notes_on_the_results": {"notes": ["DFT reaches this structure both by itself and after a learned potential has taken the relaxation's first steps. No distortion of lower symmetry was looked for, except any that an order of spins or orbitals brings, so the crystal may be unstable against one.", "Its volume ends 6% smaller than in the measured structure from which it began. The calculation leaves out thermal and zero-point expansion.", "The strongest bonds, judged by their lengths, form separate C₇H₇OBr groups, and the shortest contact between those is H–O at 1.73 Å. Between atoms other than H it is O–O at 2.71 Å.", "No moments survive from a start with parallel spins.", "The band gap is indirect, from a point near k = (0.5, 0.48, −0.5) to the zone-boundary point k = (0.5, 0, 0). The least direct gap lies at a point near k = (0.5, 0.45, −0.5). Here k is in the reciprocal axes of the conventional cell."]}, "run_times": {"relaxation_and_ground_state": ["The learned potential PET-MAD, first guess at the structure, which DFT may not use (32 atoms): 30 s on 4 vCPUs (AMD EPYC).", "r²SCAN+rVV10 single point, 2 runs (32 atoms, 32 k-points, spin-polarised): 10 to 11 s each on 16 vCPUs (AMD EPYC).", "r²SCAN+rVV10 relaxation, 3 runs (32 atoms): from 13 s (120 k-points, 2 steps) to 22 s (32 k-points, 14 steps) on 16 vCPUs (AMD EPYC), summing to 50 s.", "r²SCAN+rVV10 single point with band energies, 6 runs (32 atoms, 32 k-points): from 6 s (bands at 10 k-points) to 16 s (bands at 90 k-points) on 16 vCPUs (AMD EPYC), summing to 55 s.", "Together these used 36 vCPU-minutes."]}}